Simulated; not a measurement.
{"formula": "HfP2O7", "space_group": "Pa-3", "property": "orbital make-up of the electronic states", "method": {"name": "r²SCAN, with Löwdin's projections of the states", "program": "our DFT code", "known_error": "In our tests on 61 crystals, our DFT code and VASP agreed within 0.05 eV on a centre and 1 point on a share nine times in ten, but another choice of orbitals often changes a share by 10 to 60% of itself, and typically moves a centre by 0.1 eV, or by 0.3 for an early metal's d and 0.7 for a metal's p."}, "notes": ["Our DFT code projects the states on free atoms' orbitals, made orthogonal by Löwdin's method, and our own script averages over energy, so counts and shares are approximate.", "A shell's centre is the mean energy of the middle 80% of its filled states, over all its element's atoms, and its marks are the means around their 10% and 90% points. Its count includes its share of the bonds, so a formally empty shell has one too.", "What a shell has below the lowest energy that is counted, as in the 2s bands of N, O and F, is left out, so its count can be short.", "Energies are from the valence-band top, and states are counted down to −12 eV. A shell may have gaps between its marks, so its centre is a mean and needn't be a level. Weight in a distant band can pull a mark far out, and the centre too.", "The shares of the highest filled and the lowest empty state are means over any states that are degenerate with them. Those within 0.3 eV can differ, since a flatter band nearby can outweigh that state.", "The rest of the states lies in shells that aren't named, such as most elements' outer s, or in no orbital, as between the atoms. Most metals' empty p shells aren't projected on, so their neighbours' counts and shares take in part of that weight.", "These states are calculated without spin–orbit coupling, which would split Hf 5d.", "The remaining notes are on the crystal's structure and ground state.", "The gap in r²SCAN is typically 20 to 30% too narrow, by our tests."], "caution": "The crystal's structure or ground state is in some doubt; see the notes after the results.", "structure": {"cell": {"a": 8.427}, "sites": [["Hf", "4a", 0, 0, 0], ["P", "8c", 0.3922, 0.3922, 0.3922], ["O", "4b", 0.5, 0.5, 0.5], ["O", "24d", 0.0572, 0.7228, 0.4205]], "relaxed_in": "r²SCAN", "starting_structure": "a calculated one from the Materials Cloud three-dimensional crystals database, as copied in the data set Massive Atomic Diversity"}, "values": {"filled_shells": {"Hf 5d": {"electrons_per_atom": 1.7, "centre_eV": -3.93, "lower_mark_eV": -7.1, "upper_mark_eV": -1.3}, "P 3p": {"electrons_per_atom": 1.0, "centre_eV": -5.28, "lower_mark_eV": -9.5, "upper_mark_eV": -2.1}, "O 2p": {"electrons_per_atom": 5.0, "centre_eV": -2.71, "lower_mark_eV": -6.8, "upper_mark_eV": -0.3}}, "shares_within_0.3_eV_of_the_valence_band_top_percent": {"O 2p": 98, "Hf 5d": 1, "the rest": 1}, "shares_within_0.3_eV_of_the_conduction_band_bottom_percent": {"Hf 5d": 71, "P 3p": 13, "O 2p": 7, "the rest": 9}, "shares_of_the_highest_filled_state_percent": {"O 2p": 99, "the rest": 1}, "shares_of_the_lowest_empty_state_percent": {"Hf 5d": 70, "P 3p": 16, "O 2p": 4, "the rest": 10}}, "ground_state": {"method": "r²SCAN", "program": "our DFT code", "energy_above_hull_meV_per_atom": 18, "magnetic_order": "none"}, "notes_on_the_results": {"notes": ["The remaining notes are on the crystal's structure and ground state.", "The crystal lies 18 meV per atom above another structure of this formula, one from the Materials Project in space group P2_1/c."]}, "run_times": {"this_property": ["Our DFT code, r²SCAN single point with density of states (40 atoms, 3×3×3 k-mesh, 7×7×7 k-mesh for the density of states): 24 s on 16 vCPUs (AMD EPYC)."]}}